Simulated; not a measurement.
{"material": "MoNi3", "space_group": "Pmmn (59)", "method": "Plane-wave PAW DFT in our DFT code, on a perfect, fully ordered crystal, which may really be disordered, or stable only at another pressure or temperature. The main method, r²SCAN, relaxed it at 0 K within its space group, and searched its primitive cell for a lower electronic or magnetic state. Its Fermi surface is in r²SCAN, PBEsol, LAK (the meta-GGA of Lebeda, Aschebrock and Kümmel), HSE06 and r²SCAN with spin–orbit coupling, all from that structure and any moments, with no further search. Spin–orbit coupling is left out unless it's named. The interpolated bands were cut into sheets at a row of energies, for a thermal mean at 295 K, and Chambers's formula was summed over the electrons' semiclassical orbits on them, without magnetic breakdown. Except in any section on phonons, the scattering isn't calculated. Every state is assumed to have either the same mean free path λ or the same relaxation time, whose size then cancels from the weak-field Hall coefficient.", "definitions": "The Hall tensor R is that of E = (R B) × J, and is negative for electrons. Its mean is a third of its trace. The Hall density is 1/|eR|, from that mean, and counts the carriers only for a single round pocket. ρλ is the resistivity times an equal path, and its mean is that of the mean conductivity. The Hall mobility is the size of the mean R over the mean resistivity, so in an anisotropic metal it mixes directions. It's left out where the anisotropy is extreme, or puts it above the mobility for every choice of axes. The ballistic conductance is per area of the named plane. x lies along a, y in the plane of a and b, and z at right angles to both.", "tests": "Our tests, as shares of a Hall tensor's largest component (or of 0.5e-10 m³/C, if that is more), for assumed scattering: in the main method, finer meshes and sheets moved about 4,000 metals' tensors at 0 K by a median 0.3%, about one in 100 by over 10%, and the worst by 56%. Our own sum over the triangles stands in for the orbits where the usual sheets failed, where ρλ differs over tenfold between directions, or where the tensors at 0 and 295 K lie very far apart. In PBEsol, VASP with BoltzTraP2 repeated 131 cells of up to 8 atoms within a median 2.5% for equal paths and 5% for equal times, though a tenth were over about 20% off, and the worst 73%. The finer settings moved the mean transverse magnetoresistance at 100 T nm by a median 0.3% of itself and up to 20%, where it's over 0.001%. HSE06's k-mesh is twice as coarse as the others', and neither it nor the phonons' meshes were tested.", "lab_check": "Our Hall coefficients missed their lab check, which was fixed beforehand for equal paths. In 15 nonmagnetic compounds at room temperature, two of them silicides and none an aluminide, the main method's differed from the measured ones by a median 59%, with one sign wrong, and 5 of 14 elements' signs were wrong too. For equal times the compounds' differed by 57%, with no sign wrong. With the phonons' own scattering they differed by 39%, with no sign wrong, in the 14 that gave a value. Most of the measurements are of films or were read off figures, and three doubtful ones were left out. Other studies of three of our worst misses, which we looked for only afterwards, differ from those used by up to tenfold and lie nearer to ours, so these figures may overstate our errors up to twofold.", "series": ["Crystals in Pmmn with 2+4 Ni and 2 X in the primitive cell: Hall coefficients"], "doubts": ["Some of these results are doubtful; see the notes after them."], "with_the_phonons'_scattering": {"method": "The linearised Boltzmann equation was solved at 295 K, at each functional's own 0 K lattice and without spin–orbit coupling, with harmonic phonons and their couplings from density-functional perturbation theory. It leaves out thermal expansion, anharmonicity, defects and all other scattering. The mean free path is ρλ over the resistivity, averaged over three axes.", "by_method": {"r²SCAN": {"Hall_coefficient_1e-10_m3_C": {"field along a": 2.42, "field along b": 0.442, "field along c": 0.677, "mean": 1.18}, "resistivity_uohm_cm": {"along a": 46.2, "along b": 9.87, "along c": 60.4, "mean": 21.5}, "mean_free_path_nm": 4.7, "Hall_mobility_cm2_V_s": 5.5, "cell_lengths_A": [4.197, 4.976, 4.42]}}, "the_resistivity's_lab_check": "This method missed its lab check. At room temperature the main method differed from the measured phonon-limited resistivities of 10 compounds by a factor of 1.6 on average (7 too low). Studies of one compound can differ by 70%. It differed from 16 less certain values, most of which include defects' resistance, by a factor of 1.9 on average (15 too low)."}, "Hall_coefficient_at_295_K_for_assumed_scattering_1e-10_m3_C": {"r²SCAN": {"equal_mean_free_paths": {"field along a": 0.521, "field along b": 1.61, "field along c": -0.069, "mean": 0.689}, "equal_relaxation_times": {"field along a": 3.09, "field along b": 1.54, "field along c": 0.84, "mean": 1.82}}, "PBEsol": {"equal_mean_free_paths": {"field along a": 0.555, "field along b": 1.85, "field along c": -0.14, "mean": 0.757}, "equal_relaxation_times": {"field along a": 3.12, "field along b": 1.75, "field along c": 0.784, "mean": 1.88}}, "LAK": {"equal_mean_free_paths": {"field along a": 0.366, "field along b": 1.5, "field along c": -0.067, "mean": 0.6}, "equal_relaxation_times": {"field along a": 3.12, "field along b": 1.44, "field along c": 0.935, "mean": 1.83}}, "HSE06": {"equal_mean_free_paths": {"field along a": 0.305, "field along b": 1.21, "field along c": -0.008, "mean": 0.503}, "equal_relaxation_times": {"field along a": 1.72, "field along b": 1.6, "field along c": 0.526, "mean": 1.28}}, "r²SCAN with spin–orbit coupling": {"equal_mean_free_paths": {"field along a": 0.349, "field along b": 1.86, "field along c": -0.225, "mean": 0.66}, "equal_relaxation_times": {"field along a": 3.27, "field along b": 1.66, "field along c": 0.86, "mean": 1.93}}}, "its_mean_for_equal_paths": {"sign": "All 5 methods with a value have it positive, though they share that assumption.", "range_across_methods_1e-10_m3_C": 0.254, "as_percent_of_their_mean_size": 40.0}, "from_that_mean": {"r²SCAN": {"sign": "as of holes", "Hall_density_1e22_per_cm3": 9.06, "Hall_density_per_atom": 1.05, "Hall_mobility_for_each_nm_of_path_cm2_V_s": 0.667}, "PBEsol": {"sign": "as of holes", "Hall_density_1e22_per_cm3": 8.25, "Hall_density_per_atom": 0.952, "Hall_mobility_for_each_nm_of_path_cm2_V_s": 0.736}, "LAK": {"sign": "as of holes", "Hall_density_1e22_per_cm3": 10.4, "Hall_density_per_atom": 1.2, "Hall_mobility_for_each_nm_of_path_cm2_V_s": 0.577}, "HSE06": {"sign": "as of holes", "Hall_density_1e22_per_cm3": 12.4, "Hall_density_per_atom": 1.43, "Hall_mobility_for_each_nm_of_path_cm2_V_s": 0.483}, "r²SCAN with spin–orbit coupling": {"sign": "as of holes", "Hall_density_1e22_per_cm3": 9.45, "Hall_density_per_atom": 1.09, "Hall_mobility_for_each_nm_of_path_cm2_V_s": 0.627}}, "by_band_in_r²SCAN_for_equal_paths": {"about": "The bands near the Fermi level, upwards in energy, but for those with next to no part. Two that a screw axis sticks together on a face of the zone count as one.", "bands": [{"percent_of_the_conductivity": 39.8, "part_of_the_mean_Hall_coefficient_1e-10_m3_C": 1.03}, {"percent_of_the_conductivity": 60.2, "part_of_the_mean_Hall_coefficient_1e-10_m3_C": -0.346}]}, "magnetoresistance": {"about": "The rise of the resistivity in a field, in % and to no finer than 0.001, for equal paths. It depends only on the field times the path. A mean is over fields and currents along x, y and z. These values have no lab check.", "transverse_mean": {"r²SCAN": {"100 T nm": 0.97, "1000 T nm": 29.0}, "PBEsol": {"100 T nm": 0.99, "1000 T nm": 30.0}, "LAK": {"100 T nm": 0.92, "1000 T nm": 29.0}, "HSE06": {"100 T nm": 0.75, "1000 T nm": 23.0}, "r²SCAN with spin–orbit coupling": {"100 T nm": 1.5, "1000 T nm": 37.0}}, "longitudinal_mean": {"r²SCAN": {"100 T nm": 0.41, "1000 T nm": 13.0}, "PBEsol": {"100 T nm": 0.42, "1000 T nm": 14.0}, "LAK": {"100 T nm": 0.4, "1000 T nm": 13.0}, "HSE06": {"100 T nm": 0.35, "1000 T nm": 9.2}, "r²SCAN with spin–orbit coupling": {"100 T nm": 0.37, "1000 T nm": 11.0}}, "in_r²SCAN_at_100_T_nm": {"field along x": {"current along x": 0.54, "current along y": 0.21, "current along z": 1.3}, "field along y": {"current along x": 0.68, "current along y": 0.031, "current along z": 0.67}, "field along z": {"current along x": 2.7, "current along y": 0.24, "current along z": 0.67}}}, "Fermi_surface": {"r²SCAN": {"rho_lambda_1e-16_ohm_m2": {"along a": 20.4, "along b": 4.83, "along c": 28.9, "mean": 10.3}, "mean_speed_1e5_m_s": 3.22, "ballistic_conductance_1e15_S_m2": {"(001)": 0.393, "(100)": 0.472, "(010)": 1.19, "(110)": 0.824, "(101)": 0.46, "(011)": 0.825, "(111)": 0.692}}, "PBEsol": {"rho_lambda_1e-16_ohm_m2": {"along a": 20.0, "along b": 4.83, "along c": 29.0, "mean": 10.3}, "mean_speed_1e5_m_s": 3.04, "ballistic_conductance_1e15_S_m2": {"(001)": 0.392, "(100)": 0.477, "(010)": 1.19, "(110)": 0.828, "(101)": 0.464, "(011)": 0.826, "(111)": 0.695}}, "LAK": {"rho_lambda_1e-16_ohm_m2": {"along a": 20.4, "along b": 4.88, "along c": 28.9, "mean": 10.4}, "mean_speed_1e5_m_s": 3.22, "ballistic_conductance_1e15_S_m2": {"(001)": 0.393, "(100)": 0.471, "(010)": 1.18, "(110)": 0.818, "(101)": 0.459, "(011)": 0.817, "(111)": 0.687}}, "HSE06": {"rho_lambda_1e-16_ohm_m2": {"along a": 26.4, "along b": 4.7, "along c": 27.0, "mean": 10.4}, "mean_speed_1e5_m_s": 4.79, "ballistic_conductance_1e15_S_m2": {"(001)": 0.408, "(100)": 0.408, "(010)": 1.21, "(110)": 0.813, "(101)": 0.427, "(011)": 0.839, "(111)": 0.685}}, "r²SCAN with spin–orbit coupling": {"rho_lambda_1e-16_ohm_m2": {"along a": 21.1, "along b": 4.92, "along c": 29.0, "mean": 10.5}, "mean_speed_1e5_m_s": 3.16, "ballistic_conductance_1e15_S_m2": {"(001)": 0.387, "(100)": 0.457, "(010)": 1.17, "(110)": 0.808, "(101)": 0.45, "(011)": 0.81, "(111)": 0.68}}}, "at_0_K": {"Hall_coefficient_1e-10_m3_C": {"r²SCAN": {"equal_mean_free_paths": {"field along a": 0.457, "field along b": 2.36, "field along c": -0.107, "mean": 0.904}, "equal_relaxation_times": {"field along a": 3.04, "field along b": 1.55, "field along c": 1.07, "mean": 1.89}}}, "largest_change_of_a_component_with_finer_meshes_and_sheets_in_r²SCAN": {"equal_mean_free_paths": {"1e-10_m3_C": 0.008, "percent_of_the_largest_component": 0.3}, "equal_relaxation_times": {"1e-10_m3_C": 0.011, "percent_of_the_largest_component": 0.4}}}, "copper_calculated_likewise": {"Hall_coefficient_at_295_K_1e-10_m3_C": {"with_the_phonons'_scattering": {"r²SCAN": -0.399, "PBEsol": -0.389, "RPBE": -0.477}, "equal_mean_free_paths": {"r²SCAN": -0.357, "PBEsol": -0.358, "LAK": -0.35, "HSE06": -0.375}, "equal_relaxation_times": {"r²SCAN": -0.452, "PBEsol": -0.453, "LAK": -0.444, "HSE06": -0.472}}, "transverse_magnetoresistance_at_100_T_nm_percent": {"r²SCAN": 0.027, "PBEsol": 0.027, "LAK": 0.027, "HSE06": 0.028}}, "structure_in_r²SCAN": {"conventional_cell": {"lengths_A": [4.1975, 4.9759, 4.4196], "angles_deg": [90.0, 90.0, 90.0]}, "primitive_vectors_A": [[4.1975, 0.0, 0.0], [0.0, 4.9759, 0.0], [0.0, 0.0, 4.4196]], "fractional_sites": [["Mo", 0.0, 0.0, 0.1544], ["Mo", 0.5, 0.5, 0.8456], ["Ni", 0.0, 0.5, 0.1666], ["Ni", 0.5, 0.0, 0.8334], ["Ni", 0.0, 0.7487, 0.6595], ["Ni", 0.0, 0.2513, 0.6595], ["Ni", 0.5, 0.2487, 0.3405], ["Ni", 0.5, 0.7513, 0.3405]]}, "notes_on_the_results": {"doubts": ["In HSE06 the program warned of a possible lower state, with a gap or unpaired spins, though true metals can get that warning too. None was searched for.", "For a field along at least one axis, the Hall coefficient's sign depends on the scattering.", "In r²SCAN its ρλ differs 6-fold between directions, so a polycrystal's Hall coefficient can lie far from this mean."]}, "run_times": ["r²SCAN relaxation of the crystal, with a search for lower electronic states, in our DFT code (8 atoms): 155 s on 32 vCPUs (AMD EPYC 9755).", "r²SCAN Fermi sheets at 295 K, with their orbits in a magnetic field, in our DFT code (8 atoms): 157 s on 16 vCPUs (AMD EPYC).", "r²SCAN Fermi sheets at 0 K, with their orbits in a magnetic field, in our DFT code, 2 runs (8 atoms): 35 to 87 s each on 16 vCPUs (Intel Xeon).", "PBEsol Fermi sheets at 295 K, with their orbits in a magnetic field, in our DFT code (8 atoms): 149 s on 16 vCPUs (Intel Xeon).", "LAK Fermi sheets at 295 K, with their orbits in a magnetic field, in our DFT code (8 atoms): 271 s on 16 vCPUs (AMD EPYC 9755).", "HSE06 Fermi sheets at 295 K, with their orbits in a magnetic field, in our DFT code (8 atoms): 279 s on 16 vCPUs (AMD EPYC).", "r²SCAN with spin–orbit coupling Fermi sheets at 295 K, with their orbits in a magnetic field, in our DFT code (8 atoms): 174 s on 16 vCPUs (AMD EPYC).", "r²SCAN phonons and their Hall coefficient, in our DFT code (8 atoms): 2,053 s on 32 vCPUs (AMD EPYC)."]}